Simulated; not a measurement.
{"formula": "MgCd3S4", "space_group": "P-43m", "property": "point defect", "of": {"defect": "In on Cd's site"}, "method": {"name": "HSE06 supercell at one k-point, with the atoms held where r²SCAN+rVV10 left them after a search in PBEsol, and corrected for its size", "program": "VASP 6.6.1, with our DFT code for the band gap and the permittivities, and pydefect 0.10.1 for the correction", "known_error": "Twenty donors' levels were 0.13 eV from measured ones on average, but the eight deeper than 0.1 eV were 0.3 off and the worst 1.2."}, "notes": ["Charges from +1 to −1 were calculated, in a supercell of 48 atoms whose images lie 10.0 Å apart. There, at one mean-value k-point, away from Γ, VASP relaxed eleven defect structures with PBEsol, and then, with r²SCAN+rVV10, the best at each charge that the defect held. A relaxation stops, often at its first step in the second functional, once it is predicted to gain under 4 meV more in the first or 8 meV in the second, and that gain is counted. One that runs out of steps may have up to 50 meV left. The size correction (after Kumagai and Oba) uses a static permittivity of 8.1.", "Only the nearest neighbours are listed, so longer bonds may be left out.", "The remaining notes are on the crystal's structure and ground state.", "The gap in r²SCAN+rVV10 is typically 20 to 30% too narrow, by our tests."], "caution": "Some of these results are doubtful; see the notes after them.", "structure": {"cell": {"a": 5.798}, "sites": [["Mg", "1a", 0, 0, 0], ["Cd", "3c", 0, 0.5, 0.5], ["S", "4e", 0.2435, 0.2435, 0.2435]], "relaxed_in": "r²SCAN+rVV10", "starting_structure": "a calculated one from the Alexandria database"}, "values": {"host_band_gap_eV": 2.7, "stable_charges": [1, 0], "transition_levels": [{"charges": "+1/0", "above_valence_band_eV": 2.65, "below_conduction_band_eV": 0.04, "kind": "shallow donor"}]}, "ground_state": {"method": "r²SCAN+rVV10", "program": "our DFT code", "energy_above_hull_meV_per_atom": 17, "magnetic_order": "none"}, "notes_on_the_results": {"notes": ["VASP then ran HSE06 on two of the defect's structures and on the perfect cell, with the atoms held. Those are the states that were stable in r²SCAN or might become so, and the hybrid hasn't tested any other charge. The valence-band top is the perfect cell's highest level, moved by r²SCAN's step from its k-point to the true top, and the gap of 2.7 eV is HSE06's by our DFT code.", "As the Fermi level rises through the gap, the defect's charge goes from +1 to 0. (+1/0) is shallow: no deeper state of its electron was found, and a hydrogen-like model with a calculated band mass of 0.2 free-electron masses binds it by roughly 0.042 eV. No negative state was found to be stable in the gap.", "Counting from the valence-band top, the study from r²SCAN+rVV10's energies, in the same gap, has (+1/0) shallow, about 0.042 eV from the conduction-band bottom by a hydrogen-like model.", "At a charge of +1, it has 4 S at 2.46 Å, where Cd had 4 S at 2.53 Å.", "A shallow level's depth isn't the hybrid's own, since the model takes its mass and permittivity from the study in r²SCAN. HSE06 often makes so wide a gap too narrow, by a few tenths of an eV or, in the widest, by over 2 eV, so levels may lie further from one edge or both than is given, and one just inside the true gap may be missed."]}, "run_times": {"this_property": ["Our DFT code, r²SCAN single point, 2 runs (8 atoms): 6 s (54 k-points) and 8 s (256 k-points) on 4 vCPUs (AMD EPYC).", "Our DFT code, r²SCAN single point with band energies, 3 runs (8 atoms): from 7 s (54 k-points, bands at 2 k-points) to 9 s (54 k-points, bands at 19 k-points) on 4 vCPUs (AMD EPYC), summing to 24 s.", "Our DFT code, HSE06 single point (8 atoms, 54 k-points): 14 s on 16 vCPUs (AMD EPYC).", "Our DFT code, r²SCAN DFPT Γ-point phonons, permittivity and Born charges with their ground state (8 atoms, 5×5×5 k-mesh, further k-points of its own for the field's response): 25 s on 16 vCPUs (AMD EPYC).", "pydefect, finite-size charge corrections, 15 runs: 2 to 3 s each on 4 vCPUs (AMD EPYC), summing to 33 s.", "Its runs, timed or not, include those on the perfect crystal, and the semilocal search for the defect's structures."]}}